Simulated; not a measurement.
{"material": "amorphous SiO₂/largely crystalline HfO₂ with an oxide layer of 75% Mo and 25% Pb", "family": "dipole layers between amorphous silica and largely crystalline hafnia", "design": {"dopant": "Mo", "codopant": "Pb", "share": 25}, "added_cations_1e14_per_cm2": {"Mo": 5.44, "Pb": 1.81}, "method": "Learned potentials made this structure. NEP89 quenched the two films, and PET-MAD relaxed them, and then, with every mass set to 25 u, melted the middle of the stack at 5000 K, held it at 3200 K for 4.5 ps, cooled it to 1400 K in 9 ps and then to 100 K, and relaxed it. r²SCAN at 500 eV (PAW, Γ point, dipole correction) then relaxed it for up to 12 steps, towards 0.12 eV/Å. Atoms tagged 0 stayed where the potentials put them, and those tagged 2 moved as one body. The undoped stacks' and crystalline oxides' values were calculated beforehand in the DFT code, with the same PAW files. A threshold shift is the vacuum step of a blank, which is the same stack with a layer of HfO₂, less this stack's.", "check_against_measurements": "This method missed its check: for six elements, differences between mean shifts were 0.32 V off, where 0.25 was allowed and predicting no change gives 0.44. That supports a large change's direction, and not its size. The other quantities are unchecked. No measured shift was compared for Mo. No measured shift was compared for Pb.", "limits": "There is no silicon channel, gate metal or fixed charge, and the layer was put at the interface by hand. The potentials have no explicit long-range electrostatics. PET-MAD's energies favour large dipoles more than r²SCAN's do, so it probably exaggerates differences between layers. The slab's free faces can set its gap. The melt's height is fixed by an assumed volume for each oxide, which the added thickness mostly repeats.", "note": "This is one small glass. Its step scatters from glass to glass by 0.6 to 1.2 V, depending on the layer, so only the mean of many is a prediction. A state's shares are as the DFT code divides it among the atoms, and another division would give other shares.", "zero_of_the_shifts": "The blank only adds HfO₂ to HfO₂, which should shift nothing, yet its vacuum step lies 0.26 ± 0.05 V from that of the stack with no layer, for an unknown cause. So the zero of these shifts is unsure by about that much, and those from the blank were mostly more negative than the measured ones.", "threshold_shift_of_all_cells_V": {"mean": -0.467, "standard_error": 0.072, "cells": 124, "mean_from_the_stack_with_no_layer": -0.209}, "r2SCAN": {"vacuum_step_hafnia_less_silica_eV": -0.549, "slab_gap_eV": 2.708, "highest_filled_state_shares": {"O": 0.95, "Si": 0.0, "Hf": 0.05, "Mo": 0.0, "Pb": 0.0}, "lowest_empty_state_shares": {"O": 0.39, "Si": 0.0, "Hf": 0.03, "Mo": 0.57, "Pb": 0.01}, "threshold_shift_V": -0.185, "largest_force_left_eV_per_angstrom": 0.262, "dopants": {"Mo": {"effective_coordination_number": 3.81, "oxygen_bond_angstrom": 1.768, "share_of_its_oxygens_on_Si": 0.14, "share_of_its_oxygens_on_Hf": 0.23}, "Pb": {"effective_coordination_number": 3.66, "oxygen_bond_angstrom": 2.365, "share_of_its_oxygens_on_Si": 0.12, "share_of_its_oxygens_on_Hf": 0.25}}, "Si_O_Si_bridges": 46, "oxygens_on_one_Si": 4, "O_O_bonds": 0}, "structure_from_the_learned_potentials": {"cell_angstrom": [10.5, 10.5, 31.0], "elements": "O O Si O O O O O O O Si O O O Si Si O O Si Si O O Si Si O O Si O Si Si O Si Si Si Si Si O Si Si O Si O Si O O O O O Si O O O O O O Si O O O O O O O Si O O Si O O O O O O Hf Hf Hf O O O Hf O O O O O Hf O O O Hf Hf Hf O O O Hf O O O O O Hf O O O O O O O Hf O O O O Hf O Hf O O Hf Hf O O O Hf O O O O O Hf O Hf Hf Hf Hf O Hf O O O Hf O Hf Mo O O O O Pb O Pb Mo Mo O O O O O O O O Mo O O O Mo O Mo O O O", "tags": "1010001011010010111101101000001110001111111110101111000010000010000101112211222121112211111212222121121221212212111112122111222222211112111222211111111111111111111111111111", "positions_angstrom": [[8.531, 8.24, 10.312], [10.096, 2.97, 6.318], [1.438, 10.214, 11.433], [10.276, 7.886, 8.441], [8.275, 9.634, 7.798], [0.673, 5.413, 7.559], [8.72, 5.441, 10.737], [6.567, 9.819, 5.653], [1.532, 6.271, 10.004], [1.102, 1.226, 11.86], [7.968, 6.648, 6.667], [7.76, 7.698, 12.446], [10.433, 0.871, 7.862], [6.603, 4.826, 8.659], [7.922, 6.873, 11.029], [10.237, 1.318, 6.308], [4.351, 3.531, 13.219], [9.213, 1.833, 13.098], [8.036, 1.613, 12.053], [2.83, 6.076, 11.037], [8.426, 7.992, 5.811], [4.447, 1.754, 11.263], [5.328, 2.82, 12.139], [3.906, 7.888, 8.217], [4.101, 5.358, 10.27], [9.047, 0.356, 5.683], [1.273, 0.52, 8.693], [5.052, 3.951, 6.837], [8.095, 9.594, 6.185], [8.754, 8.41, 8.749], [5.986, 3.939, 11.156], [4.124, 8.819, 11.194], [3.385, 2.279, 10.148], [2.573, 0.771, 6.153], [4.541, 2.48, 7.288], [5.128, 10.182, 6.318], [3.369, 7.483, 11.657], [1.226, 2.83, 11.869], [7.103, 9.229, 12.416], [7.246, 9.587, 13.998], [5.734, 5.15, 10.137], [5.55, 9.129, 11.901], [2.91, 4.217, 13.524], [2.534, 3.356, 11.013], [2.528, 5.403, 12.494], [2.347, 10.496, 7.589], [6.6, 2.049, 12.753], [4.578, 6.407, 8.068], [9.224, 3.874, 10.328], [0.026, 3.699, 11.272], [6.385, 6.537, 10.645], [8.279, 2.6, 10.733], [7.896, 7.128, 8.236], [5.435, 1.147, 7.0], [3.135, 2.264, 6.492], [9.962, 4.317, 7.28], [7.816, 0.012, 11.664], [4.354, 2.448, 8.894], [2.32, 7.533, 7.978], [6.473, 6.124, 6.31], [8.878, 5.3, 6.557], [1.109, 0.936, 5.473], [4.263, 8.63, 9.598], [0.96, 6.769, 8.453], [9.624, 3.639, 8.727], [4.681, 8.892, 7.203], [5.628, 5.337, 7.46], [2.061, 1.669, 9.444], [3.78, 10.468, 5.394], [0.696, 9.21, 12.481], [1.607, 3.213, 13.41], [0.901, 9.98, 9.901], [5.76, 5.661, 23.596], [7.015, 2.159, 25.177], [8.746, 3.715, 20.007], [6.068, 2.191, 21.432], [8.483, 5.663, 23.782], [5.761, 2.16, 23.595], [5.723, 0.41, 25.552], [3.253, 7.248, 20.243], [5.721, 7.416, 25.551], [1.886, 0.381, 21.845], [0.66, 7.056, 14.435], [9.652, 5.646, 19.979], [0.468, 3.912, 25.543], [9.599, 7.411, 24.07], [5.267, 0.748, 15.079], [9.838, 7.371, 21.954], [2.168, 2.087, 19.996], [3.371, 0.511, 20.442], [8.684, 0.372, 20.192], [7.017, 9.158, 25.177], [2.485, 9.135, 20.052], [3.235, 2.162, 23.791], [5.763, 9.156, 23.593], [9.598, 3.911, 24.069], [0.469, 0.411, 25.544], [7.172, 0.404, 21.74], [8.485, 9.16, 23.783], [4.634, 3.955, 21.957], [8.142, 1.395, 15.693], [4.347, 7.414, 24.081], [9.231, 0.357, 18.097], [8.164, 7.41, 25.6], [2.91, 3.912, 25.603], [4.572, 7.489, 21.801], [5.722, 3.914, 25.552], [1.878, 3.906, 21.701], [8.162, 3.911, 25.595], [1.76, 9.16, 25.177], [9.846, 3.863, 21.887], [0.468, 7.411, 25.544], [5.039, 10.04, 19.768], [2.071, 5.633, 19.887], [5.917, 5.686, 21.518], [6.886, 3.713, 15.448], [0.768, 2.136, 21.501], [0.511, 5.655, 23.587], [8.289, 3.705, 17.955], [1.761, 5.659, 25.176], [7.016, 5.661, 25.176], [5.545, 4.49, 17.765], [4.627, 0.447, 22.018], [4.644, 2.238, 20.052], [9.598, 0.412, 24.071], [3.233, 9.164, 23.791], [2.909, 0.412, 25.606], [3.233, 5.663, 23.79], [0.508, 2.159, 23.589], [8.164, 0.41, 25.598], [4.349, 0.412, 24.082], [9.869, 0.388, 21.88], [8.671, 7.493, 20.284], [0.861, 9.122, 21.497], [6.058, 9.277, 21.366], [4.349, 3.914, 24.08], [1.836, 7.323, 21.73], [3.281, 3.832, 20.206], [7.145, 4.124, 21.25], [0.51, 9.157, 23.589], [8.481, 2.16, 23.783], [1.762, 2.161, 25.175], [2.907, 7.412, 25.604], [0.659, 5.598, 21.442], [6.742, 3.275, 17.103], [2.96, 3.709, 18.056], [1.518, 0.048, 17.754], [6.016, 1.716, 17.372], [7.125, 7.349, 21.606], [9.406, 3.228, 14.761], [7.481, 2.044, 19.943], [4.568, 9.89, 17.534], [0.95, 8.709, 14.284], [2.535, 4.957, 16.876], [0.884, 5.295, 17.0], [10.388, 9.624, 15.536], [4.805, 7.825, 18.792], [9.997, 2.148, 19.937], [2.554, 9.006, 14.732], [4.63, 5.558, 19.945], [7.16, 6.347, 19.137], [0.331, 1.984, 16.222], [0.067, 0.413, 16.935], [3.501, 6.354, 17.363], [6.704, 9.61, 16.804], [10.042, 9.025, 19.991], [6.843, 0.19, 15.415], [7.535, 9.174, 19.903], [5.684, 6.393, 18.085], [6.19, 6.904, 16.569], [2.972, 4.63, 15.09], [3.042, 10.003, 11.485]]}, "structure_after_r2SCAN": {"cell_angstrom": [10.5, 10.5, 31.0], "elements": "O O Si O O O O O O O Si O O O Si Si O O Si Si O O Si Si O O Si O Si Si O Si Si Si Si Si O Si Si O Si O Si O O O O O Si O O O O O O Si O O O O O O O Si O O Si O O O O O O Hf Hf Hf O O O Hf O O O O O Hf O O O Hf Hf Hf O O O Hf O O O O O Hf O O O O O O O Hf O O O O Hf O Hf O O Hf Hf O O O Hf O O O O O Hf O Hf Hf Hf Hf O Hf O O O Hf O Hf Mo O O O O Pb O Pb Mo Mo O O O O O O O O Mo O O O Mo O Mo O O O", "tags": "1010001011010010111101101000001110001111111110101111000010000010000101112211222121112211111212222121121221212212111112122111222222211112111222211111111111111111111111111111", "positions_angstrom": [[8.519, 8.262, 10.311], [10.096, 2.97, 6.318], [1.34, 10.281, 11.456], [10.276, 7.886, 8.441], [8.275, 9.634, 7.798], [0.673, 5.413, 7.559], [8.647, 5.469, 10.744], [6.567, 9.819, 5.653], [1.504, 6.276, 9.997], [1.023, 1.319, 11.784], [7.968, 6.648, 6.667], [7.658, 7.754, 12.446], [10.433, 0.871, 7.862], [6.603, 4.826, 8.659], [7.867, 6.924, 11.032], [10.237, 1.318, 6.308], [4.31, 3.626, 13.195], [9.118, 1.932, 13.157], [7.993, 1.647, 12.074], [2.792, 6.084, 11.035], [8.426, 7.992, 5.811], [4.367, 1.819, 11.275], [5.268, 2.879, 12.132], [3.906, 7.888, 8.217], [4.072, 5.374, 10.266], [9.047, 0.356, 5.683], [1.273, 0.52, 8.693], [5.052, 3.951, 6.837], [8.095, 9.594, 6.185], [8.754, 8.41, 8.749], [5.966, 3.977, 11.151], [4.028, 8.853, 11.188], [3.339, 2.337, 10.125], [2.573, 0.771, 6.153], [4.541, 2.48, 7.288], [5.128, 10.182, 6.318], [3.338, 7.489, 11.645], [1.181, 2.91, 11.854], [6.975, 9.271, 12.458], [6.936, 9.623, 14.05], [5.707, 5.183, 10.128], [5.46, 9.188, 11.855], [2.858, 4.264, 13.53], [2.458, 3.43, 10.939], [2.453, 5.44, 12.495], [2.347, 10.496, 7.589], [6.542, 2.106, 12.748], [4.578, 6.407, 8.068], [9.18, 3.904, 10.327], [-0.035, 3.783, 11.297], [6.34, 6.588, 10.608], [8.256, 2.608, 10.735], [7.896, 7.128, 8.236], [5.435, 1.147, 7.0], [3.135, 2.264, 6.492], [9.962, 4.317, 7.28], [7.763, 0.036, 11.748], [4.354, 2.448, 8.894], [2.32, 7.533, 7.978], [6.473, 6.124, 6.31], [8.878, 5.3, 6.557], [1.109, 0.936, 5.473], [4.185, 8.675, 9.59], [0.96, 6.769, 8.453], [9.624, 3.639, 8.727], [4.681, 8.892, 7.203], [5.628, 5.337, 7.46], [2.049, 1.693, 9.406], [3.78, 10.468, 5.394], [0.507, 9.425, 12.55], [1.602, 3.227, 13.389], [0.874, 10.0, 9.906], [4.619, 6.243, 23.578], [5.874, 2.741, 25.16], [7.609, 4.299, 20.068], [4.93, 2.762, 21.413], [7.342, 6.245, 23.765], [4.62, 2.742, 23.577], [4.582, 0.992, 25.534], [2.106, 7.819, 20.229], [4.58, 7.998, 25.534], [0.762, 0.959, 21.82], [-0.226, 7.56, 14.57], [8.504, 6.23, 19.98], [-0.673, 4.494, 25.526], [8.458, 7.993, 24.052], [4.841, 0.984, 14.794], [8.711, 7.956, 21.943], [1.036, 2.676, 19.995], [2.22, 1.069, 20.386], [7.582, 0.948, 20.168], [5.876, 9.74, 25.16], [1.331, 9.689, 20.069], [2.094, 2.744, 23.774], [4.622, 9.738, 23.576], [8.456, 4.493, 24.052], [-0.672, 0.993, 25.527], [6.052, 0.985, 21.708], [7.344, 9.742, 23.766], [3.489, 4.546, 21.922], [7.606, 1.647, 15.556], [3.206, 7.996, 24.064], [8.435, 0.903, 18.091], [7.023, 7.991, 25.582], [1.768, 4.493, 25.586], [3.448, 8.048, 21.756], [4.58, 4.496, 25.535], [0.74, 4.496, 21.701], [7.021, 4.493, 25.578], [0.619, 9.742, 25.159], [8.712, 4.449, 21.885], [-0.674, 7.993, 25.527], [3.908, 10.58, 19.729], [0.926, 6.208, 19.861], [4.79, 6.281, 21.465], [6.236, 4.106, 15.4], [-0.352, 2.713, 21.497], [-0.63, 6.237, 23.57], [7.271, 4.328, 17.998], [0.62, 6.241, 25.158], [5.875, 6.243, 25.159], [4.511, 5.064, 17.548], [3.486, 1.006, 21.978], [3.521, 2.798, 20.026], [8.457, 0.994, 24.054], [2.092, 9.746, 23.774], [1.767, 0.994, 25.589], [2.092, 6.245, 23.772], [-0.634, 2.741, 23.572], [7.023, 0.992, 25.581], [3.208, 0.994, 24.065], [8.739, 0.961, 21.859], [7.525, 8.065, 20.296], [-0.27, 9.691, 21.494], [4.936, 9.863, 21.362], [3.208, 4.496, 24.062], [0.713, 7.884, 21.734], [2.158, 4.409, 20.218], [5.999, 4.683, 21.286], [-0.631, 9.738, 23.572], [7.34, 2.742, 23.765], [0.621, 2.743, 25.158], [1.766, 7.993, 25.587], [-0.469, 6.183, 21.43], [5.817, 3.871, 17.046], [1.982, 4.184, 18.056], [0.75, 0.681, 17.827], [5.181, 2.272, 17.289], [6.002, 7.953, 21.641], [8.731, 3.541, 14.651], [6.357, 2.622, 19.923], [3.885, 10.561, 17.463], [0.357, 9.128, 14.412], [1.925, 5.21, 16.628], [0.301, 5.405, 16.207], [9.811, 10.234, 15.532], [3.588, 8.372, 18.687], [8.861, 2.737, 19.954], [1.918, 9.156, 15.06], [3.482, 6.108, 19.886], [5.916, 6.863, 19.278], [-0.455, 2.612, 16.33], [-0.702, 0.999, 16.969], [2.568, 6.774, 17.139], [6.077, 10.099, 16.811], [8.907, 9.586, 19.995], [6.362, 0.404, 15.282], [6.402, 9.757, 19.877], [4.547, 6.969, 18.051], [5.259, 7.57, 16.653], [2.9, 4.69, 15.092], [2.936, 10.01, 11.536]]}, "run_times": ["melt and quench of 2 cells with the learned potential PET-MAD, 64 runs (172 atoms): 2,298 to 9,386 s each on 4 vCPUs (AMD EPYC, Intel Xeon).", "r²SCAN relaxation, 128 runs (172 atoms): 112 to 1,208 s each on 16 vCPUs (AMD EPYC, Intel Xeon).", "HSE06 single point, 4 runs (172 atoms): 526 to 946 s each on 16 vCPUs (AMD EPYC, Intel Xeon)."]}